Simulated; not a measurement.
{"formula": "Li2SeCl6", "space_group": "R-3", "property": "spin–orbit splittings at the band edges", "method": {"name": "r²SCAN with spin–orbit coupling", "program": "dft", "known_error": "In our tests on 11 semiconductors with no atom heavier than tellurium, r²SCAN's split-off energies were typically 5% under the measured ones (in Carrier and Wei, arXiv:cond-mat/0403409), while its gaps are usually too narrow, and its spin splittings have had only one test against measurement (Sakano et al., arXiv:1205.3005)."}, "notes": ["The bands, and so the gap, were made self-consistent with spin–orbit coupling, with no atom moved.", "The crystal has an inversion, which with time reversal keeps every level twofold, so no band's spins are split.", "Coordinates of k are in the reciprocal axes of the conventional cell.", "The remaining notes are on the crystal's structure and ground state.", "The gap of a halide in r²SCAN+rVV10 is typically 25 to 35% too narrow, by our tests."], "structure": {"cell": {"a": 6.22, "c": 17.379}, "sites": [["Li", "6c", 0, 0, 0.3322], ["Se", "3a", 0, 0, 0], ["Cl", "18f", -0.0032, 0.3173, 0.9204]], "relaxed_in": "r²SCAN+rVV10", "starting_structure": "a calculated one, made by putting other elements into a structure from the Materials Project or the Crystallography Open Database and relaxing it with the learned potential PET-OMat"}, "values": {"r²SCAN_gap_without_the_coupling_eV": 3.22, "r²SCAN_gap_with_the_coupling_eV": 3.1, "valence_top_at": "near k = (0, 0.25, 0.75)", "conduction_bottom_at": "Γ", "valence_spin_splitting_meV": 0, "valence_spin_splitting_coefficient_α_eV_Å": 0, "conduction_spin_splitting_meV": 0, "conduction_spin_splitting_coefficient_α_eV_Å": 0}, "ground_state": {"method": "r²SCAN+rVV10", "program": "dft", "energy_above_hull_meV_per_atom": 15, "magnetic_order": "none"}, "notes_on_the_results": {"notes": ["Without the coupling, the conduction edge at the zone-boundary point k = (0.5, 0, 0.5) has three levels within 458 meV. With it, the second pair of levels there lies 318 meV higher than the first, and the third 555 meV higher. The closest fit to one threefold level has a split-off energy of 272 meV. That doesn't count as a value, since levels so far apart may be unrelated, and fit by chance.", "Without the coupling, the valence edge isn't a threefold level that lies clear of the other bands, so it gets no split-off energy."]}, "run_times": {"this_property": ["r²SCAN single point, 2 runs (9 atoms): 9 s (4×4×4 k-mesh) and 10 s (6×6×6 k-mesh) on 4 vCPUs (Intel Xeon).", "r²SCAN single point with band energies, 3 runs (9 atoms, 4×4×4 k-mesh): from 6 s (bands at 15 k-points) to 15 s (bands at 69 k-points) on 4 vCPUs (Intel Xeon), summing to 33 s.", "r²SCAN+SOC single point with band energies (9 atoms, 4×4×4 k-mesh, with a search for the band edges over many further k-points): 7 s on 16 vCPUs (Intel Xeon).", "Together these used 5.3 vCPU-minutes."]}}